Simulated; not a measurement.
{"formula": "PdTeO3", "space_group": "C2/m", "property": "band gap", "method": {"name": "HSE06, without phonons or spin–orbit coupling, but for the values that name the coupling", "program": "dft", "known_error": "We have no test on such crystals, and in our tests on nine compounds of Pd, Pt or Ir without moments, none an oxide, fluoride or chloride, HSE06 missed the measured gap by 0.3 eV on average, either way."}, "notes": ["If this gap lies between the filled and the empty d levels of Pd, excitations within that shell can absorb light far below it.", "HSE06's band edges were sought on its k-mesh, at points where the ground state's bands lie at or near their edges, and where its own levels pointed to a narrower gap. So a place that symmetry doesn't fix is usually taken from those bands, and is only rough.", "The change that spin–orbit coupling makes to the gap is from HSE06 made self-consistent with it.", "Coordinates of k are in the reciprocal axes of the conventional cell."], "structure": {"cell": {"a": 8.46, "b": 6.987, "c": 5.931, "beta": 130.11}, "sites": [["Pd", "4e", 0.25, 0.25, 0], ["Te", "4i", 0.2496, 0, 0.5001], ["O", "4i", 0.2911, 0, 0.2092], ["O", "8j", 0.0527, 0.2038, 0.3116]], "relaxed_in": "r²SCAN+rVV10", "starting_structure": "a calculated one from the Alexandria database"}, "values": {"band_gap_eV": 2.54, "gap_type": "indirect", "valence_top_at": "near k = (0.2, 0.2, 0.4)", "conduction_bottom_at": "near k = (0.76, 0, −0.67)", "least_direct_gap_eV": 2.81, "least_direct_gap_at": "near k = (0.76, 0, −0.67)", "band_gap_with_spin_orbit_eV": 2.52, "least_direct_gap_with_spin_orbit_eV": 2.77}, "ground_state": {"method": "r²SCAN+rVV10", "program": "dft", "energy_above_hull_meV_per_atom": 75, "band_gap_eV": 1.29, "band_gap_with_spin_orbit_eV": 1.24, "magnetic_order": "none"}, "run_times": {"this_property": ["HSE06 single point with band energies, 2 runs (10 atoms): 6 s (3×3×3 k-mesh, bands at 3 k-points) and 20 s (5×5×5 k-mesh, bands at 11 k-points) on 16 vCPUs (AMD EPYC).", "HSE06+SOC single point with band energies (10 atoms, 3×3×3 k-mesh, bands at 3 k-points): 45 s on 16 vCPUs (AMD EPYC).", "Together these used 19 vCPU-minutes."]}}